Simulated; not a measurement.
{"film": "amorphous Ga–Zn oxide (Ga:Zn = 1:1)", "defect": "one added H", "method": "Plane-wave PAW DFT in VASP 6.6.1, with the potentials In_d, Ga_d_GW, Zn, O and H, at 450 eV, in a periodic amorphous cell of about 72 metal atoms, made self-consistent at the one k-point (¼, ¼, ¼). Each run begins with a rough one in PBEsol, which in a charged cell gives a BRMIX warning, as it starts from neutral atoms. Every run is a single point at a structure that r²SCAN relaxed in our DFT code, in a cell that a learned potential had quenched. A defect's structure is a minimum from a search about one site. It needn't be the lowest there, nor its charge the stable one. The cell has one defect for about 100 O, and a uniform background cancels any charge. Its O are matched to the perfect film's by the least movement, which also names any vacant site, and a distance from the defect is from the nearest of that site and its H. r²SCAN and LAK are meta-GGAs, and HSE06 is a screened hybrid. A hyperfine coupling, as ESR or ENDOR sees it, is between the cell's one unpaired electron and a nucleus, with the atoms at rest, scalar relativity and no spin–orbit coupling. It has an isotropic (Fermi contact) part and a dipolar one, and its principal values include both. The core's polarisation is included for O, and left out for the metals. The nuclear g-factors are 5.586 for ¹H, −0.758 for ¹⁷O, 1.231 for ¹¹⁵In, 1.344 for ⁶⁹Ga and 0.350 for ⁶⁷Zn, from PySCF's table. An atom's spin is that within its own sphere, so the atoms' spins add up to less than one, and H's small sphere holds only about 37% of a neutral H atom's. The spread is the share of the atoms over which the spin lies, by the participation ratio of their spins' sizes. The pattern's standard deviation is that in field of all the ESR lines together, resolved splittings included, from the couplings of all the cell's In, Ga and H, taken as those isotopes, over all directions, at a g of 2 and in a much greater field. It isn't one line's width, and where one nucleus gives most of it, ESR may see separate lines. In, Ga and Zn count as bonded to O within 2.65, 2.35 and 2.5 Å, and to H within 2.45, 2.2 and 2.25, and H to O within 1.3.", "film's_making": "The film is modelled by 8 cubic, periodic and stoichiometric cells of 162 atoms, with no surface and no hydrogen of their own. A learned potential cooled each from a melt, at 10 K/ps from 1,900 to 700 K, at no pressure. r²SCAN relaxed the cells to zero pressure, though a cube keeps a shear stress of about 1 GPa, and aged them: it put a vacancy (neutral, and +2) or a proton at each O, or a hydride beside each metal atom, relaxed, undid that and relaxed again, and kept any form that was over 0.04 eV lower with no O–O or metal–metal bond. A wider search can still find lower ones. A sputtered or ALD film isn't made so, and its structure may differ.", "known_errors": "Such a form is almost never the stable one, and many sites have none. Of about 2,100, 99% lay over the mean of the two neighbouring charges in HSE06, and a neutral H atom by 1.7 to 3.2 eV. In eight small radicals in r²SCAN, each element's largest principal values were on average within 3% of those of PySCF with all electrons. In another, whose spin lies in a p orbital of O, r²SCAN's isotropic part there was 50% too large, and HSE06's 4%. At a Zn with spin in its d shell, the core's term that is left out can exceed the isotropic coupling. In six defects' cells in r²SCAN, four k-points moved the largest isotropic coupling by at most 3%, though in three the gap closed, so a larger cell, which wasn't tried, might not hold the electron so. LAK's and HSE06's values are at r²SCAN's structure, and would differ at their own. No second code has repeated a film.", "lab_check": "Against the largest principal values at ten nuclei, of interstitial Zn in ZnSe, H in CaF₂, muonium in MgO and the radicals ZnH, GaO and InO, HSE06's median miss was 5%, with eight within 30%, which passes our bars of 15% and three quarters. r²SCAN's was 5%, and LAK's 6%. But the only Ga and In among them, in GaO and InO, were 46 and 68% too small in HSE06, 30 and 44% in r²SCAN, and 10 and 12% in LAK. We found no measured coupling of a vacancy, or in a film.", "series": "Hyperfine couplings: added H atoms in amorphous Ga–Zn oxide (Ga:Zn = 1:1)", "cell": {"name": "cell 1, site 118", "atoms_with_no_defect": "Ga36 Zn36 O90", "side_Å": 12.61, "film's_density_g/cm³": 5.17}, "charge": "0", "hydrogen_is": "H on metal", "electrons": "one fewer than O²⁻, OH⁻, H⁻ and H₂ need, as with a neutral H atom or a hole on O", "spin's_spread": {"r²SCAN": 0.037, "LAK": 0.037, "HSE06": 0.032}, "atom_with_the_most_spin_in_its_sphere": {"r²SCAN": "H 162", "LAK": "H 162", "HSE06": "H 162"}, "nuclei,_which_are_any_H_and_the_atoms_with_the_most_spin_or_contact_density": [{"nucleus": "¹H of atom 162", "neighbours_(and_how_many_O_each_metal_has)": "Zn at 1.68 Å (5 O); nearest O at 2.38 and 2.49 Å", "spin_in_s,_p_and_d": {"r²SCAN": "0.236 0.000 0.000", "LAK": "0.236 0.000 0.000", "HSE06": "0.264 0.000 0.000"}, "isotropic_coupling_MHz": {"r²SCAN": 909, "LAK": 904, "HSE06": 1001}, "principal_values_MHz": {"r²SCAN": [907, 909, 912], "LAK": [902, 904, 906], "HSE06": [999, 1001, 1003]}}, {"nucleus": "¹⁷O of atom 153", "neighbours_(and_how_many_O_each_metal_has)": "Zn at 1.92 Å (4 O), Zn at 1.93 Å (5 O), Zn at 1.99 Å (4 O), Zn at 2.07 Å (4 O)", "from_the_defect_Å": 2.49, "in_the_perfect_film": "Zn at 1.90 Å (5 O), Zn at 1.92 Å (4 O), Zn at 1.98 Å (4 O), Zn at 2.08 Å (4 O)", "moved_from_there_Å": 0.07, "spin_in_s,_p_and_d": {"r²SCAN": "0.005 0.114 0.000", "LAK": "0.006 0.120 0.000", "HSE06": "0.006 0.108 0.000"}, "isotropic_coupling_MHz": {"r²SCAN": -44.0, "HSE06": -41.4}, "principal_values_MHz": {"r²SCAN": [-21.9, -22.0, -87.9], "LAK": [-27.5, -27.6, -92.6], "HSE06": [-20.5, -20.7, -83.0]}}, {"nucleus": "⁶⁷Zn of atom 54", "neighbours": "O at 1.93, 1.98, 1.99, 2.30 and 2.37 Å; H at 1.68 Å; nearest metal Zn at 3.00 Å", "from_the_defect_Å": 1.68, "in_the_perfect_film": "O at 1.90, 1.96, 1.98, 2.22 and 2.37 Å; nearest metal Zn at 2.95 Å", "moved_from_there_Å": 0.07, "spin_in_s,_p_and_d": {"r²SCAN": "-0.011 0.007 0.105", "LAK": "-0.012 0.004 0.112", "HSE06": "-0.009 0.012 0.091"}, "isotropic_coupling_MHz": {"r²SCAN": -51.4, "LAK": -56.9, "HSE06": -45.6}, "principal_values_MHz": {"r²SCAN": [-29.5, -49.3, -75.4], "LAK": [-34.1, -54.3, -82.3], "HSE06": [-23.3, -45.7, -67.7]}}, {"nucleus": "¹⁷O of atom 103", "from_the_defect_Å": 2.51, "moved_from_there_Å": 0.07, "spin_in_s,_p_and_d": {"r²SCAN": "0.004 0.084 0.000", "LAK": "0.005 0.088 0.000", "HSE06": "0.005 0.081 0.000"}, "isotropic_coupling_MHz": {"r²SCAN": -36.4, "LAK": -40.1, "HSE06": -34.7}, "principal_values_MHz": {"r²SCAN": [-19.7, -19.9, -69.5], "LAK": [-23.8, -24.1, -72.5], "HSE06": [-18.6, -18.8, -66.5]}}, {"nucleus": "⁶⁷Zn of atom 47", "from_the_defect_Å": 2.45, "in_the_perfect_film": "O at 1.93, 1.96, 2.01 and 2.04 Å; nearest metal Ga at 2.93 Å", "moved_from_there_Å": 0.06, "spin_in_s,_p_and_d": {"r²SCAN": "-0.002 -0.001 0.009", "LAK": "-0.002 -0.001 0.009", "HSE06": "-0.002 -0.001 0.007"}, "isotropic_coupling_MHz": {"r²SCAN": -8.4, "LAK": -8.7, "HSE06": -8.5}, "principal_values_MHz": {"r²SCAN": [-6.4, -8.3, -10.4], "LAK": [-6.8, -8.7, -10.8], "HSE06": [-6.7, -8.5, -10.2]}}, {"nucleus": "⁶⁹Ga of atom 19", "neighbours": "O at 1.83, 1.86, 1.86 and 1.87 Å; nearest metal Zn at 2.90 Å", "from_the_defect_Å": 2.58, "in_the_perfect_film": "O at 1.83, 1.86, 1.86 and 1.86 Å; nearest metal Zn at 2.90 Å", "moved_from_there_Å": 0.02, "spin_in_s,_p_and_d": {"r²SCAN": "-0.001 -0.002 0.000", "LAK": "-0.001 -0.002 0.000", "HSE06": "-0.001 -0.002 0.000"}, "isotropic_coupling_MHz": {"r²SCAN": -20.1, "LAK": -21.6, "HSE06": -21.4}, "principal_values_MHz": {"r²SCAN": [-19.7, -20.1, -20.4], "LAK": [-21.1, -21.6, -22.1], "HSE06": [-20.9, -21.5, -21.7]}}, {"nucleus": "⁶⁷Zn of atom 49", "neighbours": "O at 1.93, 1.98, 1.99 and 2.04 Å; nearest metal Zn at 3.17 Å", "from_the_defect_Å": 2.86, "in_the_perfect_film": "O at 1.93, 1.98, 1.98 and 2.03 Å; nearest metal Zn at 3.17 Å", "moved_from_there_Å": 0.01, "spin_in_s,_p_and_d": {"r²SCAN": "-0.001 -0.001 0.001", "LAK": "-0.001 -0.001 0.001", "HSE06": "-0.001 -0.001 0.000"}, "isotropic_coupling_MHz": {"r²SCAN": -4.0, "LAK": -4.8, "HSE06": -3.9}, "principal_values_MHz": {"r²SCAN": [-3.8, -4.1, -4.1], "LAK": [-4.6, -4.9, -5.0], "HSE06": [-3.8, -4.0, -4.0]}}], "ESR_pattern's_standard_deviation_mT": {"whole": {"r²SCAN": 16.3, "LAK": 16.2, "HSE06": 17.9}, "without_the_nucleus_that_adds_most": {"r²SCAN": 1.2, "LAK": 1.3, "HSE06": 1.1}}, "run_times": ["r²SCAN single point with spin, and hyperfine couplings, in VASP (163 atoms): 1,322 s on 16 vCPUs (Intel Xeon).", "LAK single point with spin, and hyperfine couplings, in VASP (163 atoms): 1,435 s on 16 vCPUs (Intel Xeon).", "HSE06 single point with spin, and hyperfine couplings, in VASP (163 atoms): 3,457 s on 32 vCPUs (AMD EPYC)."]}